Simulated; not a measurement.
{"formula": "La4O4Se3", "space_group": "Amm2", "property": "shifts of the vibrations at Γ with pressure", "method": {"name": "harmonic modes at Γ, from force constants by perturbation theory in r²SCAN, in cells with 2% less and more volume, with the shape and atoms relaxed", "program": "The DFT code, with our own scripts for the modes and their slopes", "known_error": "In our tests on 14 insulators without moments, half of 62 measured slopes, all under 10 cm⁻¹ per GPa, were met within 0.4, and nine in ten within 1.1."}, "notes": ["A Grüneisen parameter is −d ln ν/d ln V, and a slope is that times the frequency over the bulk modulus, both at zero pressure and 0 K.", "Under 50 cm⁻¹ neither a Grüneisen parameter nor a slope counts as a value, since a small error in the forces can change them much.", "In our tests, two codes' Grüneisen parameters differed by up to 0.15 for lines above 170 cm⁻¹, and mostly by up to 0.4 for those from 90 to 150, and none under 90 was compared. For a line near 90 cm⁻¹ that pressure softens fast, they were −5.9 and −4.4.", "Polar modes are taken at their transverse frequencies.", "The remaining notes are on the crystal's structure and ground state.", "The gap in r²SCAN is typically 20 to 30% too narrow, by our tests."], "structure": {"cell": {"a": 8.57, "b": 4.107, "c": 13.242}, "sites": [["La", "2a", 0, 0, 0], ["La", "2b", 0.5, 0, 0.0174], ["La", "4c", 0.2368, 0, 0.6844], ["O", "2a", 0, 0, 0.5864], ["O", "2b", 0.5, 0, 0.6148], ["O", "4c", 0.2439, 0, 0.0892], ["Se", "2a", 0, 0, 0.3105], ["Se", "4c", 0.3549, 0, 0.3568]], "relaxed_in": "r²SCAN", "starting_structure": "a measured one from the Crystallography Open Database"}, "values": {"highest_mode_slope_cm-1_per_GPa": 5.7, "highest_mode_gruneisen_parameter": 0.97, "least_gruneisen_parameter_of_modes_from_50_cm-1": 0.2, "modes": [{"frequency_cm-1": 42, "symmetry": "B1", "allowed_in": "Raman and infrared", "gruneisen_parameter": null, "slope_cm-1_per_GPa": null, "kinetic_energy_and_motion": "Se 70%, La 26%"}, {"frequency_cm-1": 76, "symmetry": "B2", "allowed_in": "Raman and infrared", "gruneisen_parameter": 2.7, "slope_cm-1_per_GPa": 2.6, "kinetic_energy_and_motion": "Se 74%, La 25%"}, {"frequency_cm-1": 90, "symmetry": "A1", "allowed_in": "Raman and infrared", "gruneisen_parameter": 1.6, "slope_cm-1_per_GPa": 1.8, "kinetic_energy_and_motion": "La 64%, Se 31%"}, {"frequency_cm-1": 91, "symmetry": "B1", "allowed_in": "Raman and infrared", "gruneisen_parameter": 0.8, "slope_cm-1_per_GPa": 0.9, "kinetic_energy_and_motion": "La 69%, Se 28%"}, {"frequency_cm-1": 97, "symmetry": "A2", "allowed_in": "Raman", "gruneisen_parameter": 1.4, "slope_cm-1_per_GPa": 1.6, "kinetic_energy_and_motion": "La 80%, Se 18%"}, {"frequency_cm-1": 100, "symmetry": "B2", "allowed_in": "Raman and infrared", "gruneisen_parameter": 3.5, "slope_cm-1_per_GPa": 4.4, "kinetic_energy_and_motion": "Se 61%, La 38%"}, {"frequency_cm-1": 107, "symmetry": "B1", "allowed_in": "Raman and infrared", "gruneisen_parameter": 2.7, "slope_cm-1_per_GPa": 3.6, "kinetic_energy_and_motion": "Se 75%, La 25%"}, {"frequency_cm-1": 120, "symmetry": "B2", "allowed_in": "Raman and infrared", "gruneisen_parameter": 2.3, "slope_cm-1_per_GPa": 3.4, "kinetic_energy_and_motion": "La 64%, Se 35%"}, {"frequency_cm-1": 122, "symmetry": "A1", "allowed_in": "Raman and infrared", "gruneisen_parameter": 1.9, "slope_cm-1_per_GPa": 3.0, "kinetic_energy_and_motion": "Se 67%, La 33%"}, {"frequency_cm-1": 126, "symmetry": "B2", "allowed_in": "Raman and infrared", "gruneisen_parameter": 1.7, "slope_cm-1_per_GPa": 2.6, "kinetic_energy_and_motion": "La 98%"}, {"frequency_cm-1": 126, "symmetry": "A1", "allowed_in": "Raman and infrared", "gruneisen_parameter": 2.6, "slope_cm-1_per_GPa": 4.0, "kinetic_energy_and_motion": "Se 70%, La 30%"}, {"frequency_cm-1": 126, "symmetry": "B1", "allowed_in": "Raman and infrared", "gruneisen_parameter": 1.2, "slope_cm-1_per_GPa": 1.8, "kinetic_energy_and_motion": "La 93%"}, {"frequency_cm-1": 138, "symmetry": "A2", "allowed_in": "Raman", "gruneisen_parameter": 2.1, "slope_cm-1_per_GPa": 3.7, "kinetic_energy_and_motion": "Se 82%, La 18%"}, {"frequency_cm-1": 144, "symmetry": "B1", "allowed_in": "Raman and infrared", "gruneisen_parameter": 1.7, "slope_cm-1_per_GPa": 3.0, "kinetic_energy_and_motion": "Se 80%, La 20%"}, {"frequency_cm-1": 182, "symmetry": "A1", "allowed_in": "Raman and infrared", "gruneisen_parameter": 1.76, "slope_cm-1_per_GPa": 4.0, "kinetic_energy_and_motion": "La 92%"}, {"frequency_cm-1": 184, "symmetry": "B1", "allowed_in": "Raman and infrared", "gruneisen_parameter": 1.73, "slope_cm-1_per_GPa": 4.0, "kinetic_energy_and_motion": "La 85%"}, {"frequency_cm-1": 195, "symmetry": "A1", "allowed_in": "Raman and infrared", "gruneisen_parameter": 0.97, "slope_cm-1_per_GPa": 2.4, "kinetic_energy_and_motion": "La 99%"}, {"frequency_cm-1": 203, "symmetry": "A1", "allowed_in": "Raman and infrared", "gruneisen_parameter": 0.2, "slope_cm-1_per_GPa": 0.5, "kinetic_energy_and_motion": "Se 97%; stretches Se–Se"}, {"frequency_cm-1": 277, "symmetry": "B1", "allowed_in": "Raman and infrared", "gruneisen_parameter": 2.0, "slope_cm-1_per_GPa": 6.9, "kinetic_energy_and_motion": "O 89%; stretches La–O"}, {"frequency_cm-1": 284, "symmetry": "B2", "allowed_in": "Raman and infrared", "gruneisen_parameter": 1.42, "slope_cm-1_per_GPa": 5.0, "kinetic_energy_and_motion": "O 92%; stretches La–O"}, {"frequency_cm-1": 295, "symmetry": "A1", "allowed_in": "Raman and infrared", "gruneisen_parameter": 0.82, "slope_cm-1_per_GPa": 3.0, "kinetic_energy_and_motion": "O 99%; stretches La–O"}, {"frequency_cm-1": 310, "symmetry": "A1", "allowed_in": "Raman and infrared", "gruneisen_parameter": 0.7, "slope_cm-1_per_GPa": 2.7, "kinetic_energy_and_motion": "O 95%; stretches La–O"}, {"frequency_cm-1": 311, "symmetry": "B1", "allowed_in": "Raman and infrared", "gruneisen_parameter": 0.99, "slope_cm-1_per_GPa": 3.9, "kinetic_energy_and_motion": "O 95%; stretches La–O"}, {"frequency_cm-1": 336, "symmetry": "A2", "allowed_in": "Raman", "gruneisen_parameter": 1.21, "slope_cm-1_per_GPa": 5.1, "kinetic_energy_and_motion": "O 99%; stretches La–O"}, {"frequency_cm-1": 342, "symmetry": "B2", "allowed_in": "Raman and infrared", "gruneisen_parameter": 1.04, "slope_cm-1_per_GPa": 4.4, "kinetic_energy_and_motion": "O 98%; stretches La–O"}, {"frequency_cm-1": 400, "symmetry": "B1", "allowed_in": "Raman and infrared", "gruneisen_parameter": 1.24, "slope_cm-1_per_GPa": 6.2, "kinetic_energy_and_motion": "O 100%; stretches La–O"}, {"frequency_cm-1": 409, "symmetry": "B2", "allowed_in": "Raman and infrared", "gruneisen_parameter": 1.07, "slope_cm-1_per_GPa": 5.5, "kinetic_energy_and_motion": "O 99%; stretches La–O"}, {"frequency_cm-1": 409, "symmetry": "A1", "allowed_in": "Raman and infrared", "gruneisen_parameter": 0.74, "slope_cm-1_per_GPa": 3.8, "kinetic_energy_and_motion": "O 93%; stretches La–O"}, {"frequency_cm-1": 441, "symmetry": "B1", "allowed_in": "Raman and infrared", "gruneisen_parameter": 1.07, "slope_cm-1_per_GPa": 5.9, "kinetic_energy_and_motion": "O 96%; stretches La–O"}, {"frequency_cm-1": 471, "symmetry": "A1", "allowed_in": "Raman and infrared", "gruneisen_parameter": 0.97, "slope_cm-1_per_GPa": 5.7, "kinetic_energy_and_motion": "O 96%; stretches La–O"}], "bulk_modulus_GPa": 80, "percent_change_of_axes_for_1_percent_of_volume": {"a": 0.35, "b": 0.22, "c": 0.43}}, "ground_state": {"method": "r²SCAN", "program": "dft", "energy_above_hull_meV_per_atom": 0, "magnetic_order": "none"}, "notes_on_the_results": {"notes": ["A separate calculation of its harmonic spectrum, by frozen waves, found no imaginary mode at its own wavevectors."]}, "run_times": {"this_property": ["r²SCAN relaxation in a fixed cell, 6 runs (11 atoms, 162 k-points): from 14 s (1 step) to 27 s (5 steps) on 16 vCPUs (AMD EPYC), summing to 2.2 min.", "r²SCAN DFPT Γ-point phonons with their ground state, 3 runs (11 atoms, 80 k-points): 33 to 37 s each on 16 vCPUs (AMD EPYC), summing to 1.8 min.", "Together these used 63 vCPU-minutes."]}}